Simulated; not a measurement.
{"film": "amorphous In₂O₃", "defect": "one or two trapped holes", "series": "Trapped holes in amorphous In₂O₃, from site to site", "method": "Plane-wave PAW DFT in our DFT code, at the one k-point (¼, ¼, ¼) and at the film's own fixed lattice. r²SCAN found the structures, with the middle of a smooth cutoff at 330 eV in the searches and then at 540 eV. HSE06, DD-PBE0 and HISS are single points at those structures, at 510 eV. DD-PBE0 has 1/ε∞ = 0.243 of exact exchange, by the film's calculated ε∞, and HISS is a double range-separated hybrid. An even number of electrons was relaxed without spin, and then tested for a lower magnetic state in r²SCAN, but not in the hybrids. \"HSE06, relaxed\" is no single point, but has each structure converged again in HSE06. At each charge DFT relaxed starting structures about the site. Where a first round of those gave a form of the wanted sort, with an even number of electrons, a learned potential proposed more. The lowest form of that sort was taken, which needn't be the lowest in the cell. Where hops were searched, it then settled, step by step, into any lower minimum that it reaches with its charge kept, either over less than 0.2 eV or, if that minimum is no hop away, by a way no higher than its lowest hop. The film wasn't annealed about it. No atom comes or goes, and charge 0 is the perfect film. At +2 two O are bonded, as a peroxide. The first starts lay within about 3.5 Å of the chosen O, and were followed wherever they relaxed to. At +1 one hole is trapped, within 4.2 Å of the chosen O, and may lie on other atoms. A single hole counts as trapped if two atoms have at least 0.45 of its spin in r²SCAN, by Hirshfeld's moments. r²SCAN tends to spread a hole, and to distort the film too little about it. It may find none where a hybrid would, and the hybrids' single points may bind one too weakly. That, or a missed form, would make the correlation energy U too low. So a hole was also relaxed in HSE06 directly, with the metals pushed back from one O near the defect, and the spin set there. It began from r²SCAN's lowest minimum, or from the form with no hole, and r²SCAN's starts may include its result. In \"HSE06, relaxed\", levels and comparisons between sites take the lower of the two forms, unless that hole went over 4.2 Å away. Where it's over 0.1 eV the lower, those comparisons leave out the other methods' values that involve this charge, as a film's means always do. They leave out those values in every method where HSE06's hole didn't stay at the defect, and r²SCAN's lies over 0.2 eV above one that spread or went elsewhere. A formation energy has the Fermi level at the same method's conduction edge and has Kumagai and Oba's correction for a charge's images. A level (q/q′) is the Fermi level at which those charges' lowest forms tie. Unless they say otherwise, levels are counted from the same method's conduction edge in the perfect cell, with its atoms at rest, so a positive one is in the band. The valence edge is that cell's highest filled level, and a level under it means that the holes would rather be in the band. Two charges' forms may lie at different places, and what is calculated from both then includes the energy of that move. The edges are from a 2×2×2 mesh through Γ. Electrons that spread over more than a quarter of the atoms are the band's, and give no value. Atoms' charges and spins, lengths and harmonic wavenumbers are r²SCAN's, the last with all but the defect's own atoms held. A free energy adds the ideal gases, those atoms' modes and an O₂'s spin states, less the chosen O's three modes for each O of the film that those atoms include or replace, and no other change in the film's vibrations or edges. To see whether the glass itself had relaxed, each of r²SCAN's forms was undone and relaxed, which can miss a gain. A form one hop away wasn't, and may include one. It's the end of a hop that was recorded, and others may end lower. In, Ga and Zn count as bonded to O, F or N within 2.65, 2.35 and 2.5 Å, and to Cl within 0.35 more. Two anions are bonded within 2.1 Å, or 2.3 with Cl. A metal's count of O leaves out an added O₂. Its bond to O is broken or made if it passes that length by 0.15 Å on both sides. Coordinates are in Å from the middle of the defect's anions, or from the O that has most of a lone hole, as are a form's distances to the chosen site and to other forms. The film's change leaves out any atom that is added or taken out, with its bonds.", "film's_making": "The film is modelled by 7 cubic, periodic and stoichiometric cells of 180 atoms, with no surface and no hydrogen of their own. A learned potential cooled each from a melt, at 30 K/ps from 1,900 to 700 K, at no pressure. Most compositions were cooled more slowly, but those like this one then tend to crystallise. 5 more of this film's cells were dropped for beginning to crystallise. r²SCAN relaxed the cells to zero pressure, though a cube keeps a shear stress of about 1 GPa, and aged them: it put a vacancy (neutral, and +2) or a proton at each O, or a hydride beside each metal atom, relaxed, undid that and relaxed again, and kept any form that was over 0.04 eV lower with no O–O or metal–metal bond. A wider search can still find lower ones. A sputtered or ALD film isn't made so, and its structure may differ.", "known_errors": "At 30 sites of ten such defects in three compositions, r²SCAN's search was repeated with up to twice the starts and other random shakes. Of their 55 forms, 51 kept their energy within 0.05 eV. The other four differed by 0.3 to 0.5 eV (20 to 35% of r²SCAN's mean gap), two each way, so a search can miss a lower form. In cells four times as large, relaxed again in r²SCAN at the lower cutoff and with no new search, 55 formation energies moved by 0.13 eV, and 39 levels by 0.12 (root mean squares; both about 9% of that gap). Those of charged added O, of two holes and of two trapped electrons moved by up to 0.5. One lone hole spread further there. At the same structures, 16 r²SCAN levels differed in VASP by 0.04 eV, and 47 formation energies by 0.08 (root mean squares; 3 and 6% of that gap). From each method's conduction edge, 27 two-electron levels of added O, and of N, F or Cl in an O's place, lay on average 0.60 eV higher in r²SCAN than in the RPA with G₀W₀'s edge, and 0.42 higher in HSE06 (20 and 14% of G₀W₀'s gap). DD-PBE0's and HISS's differed from the RPA's by 2 and 4% of it (root mean squares).", "lab_check": "No energy or level of this defect in an amorphous film was compared with a measurement, so those and their trends with composition are unchecked. We found no sound measured energy of a peroxide of In, Ga or Zn. In crystals, the enthalpies of making Li₂O₂, SrO₂ and BaO₂ from their metals' oxides and O₂ were compared with measured ones, at 298 K and with r²SCAN's harmonic modes. HSE06's were too high by 0.29 eV for each added O (a root mean square; 49% of their size), which misses our bar of 0.2 eV, DD-PBE0's by 49%, HISS's by 41% and r²SCAN's by 27%. HSE06's changes between metals were off by 17% of the measured changes, within our bar of 50%. In crystalline β-Ga₂O₃ a spin resonance is put down to a hole that traps itself on one O, though that is disputed. r²SCAN's search found none there, which is a miss. HSE06's direct relaxation was added after that, and so doesn't count, but traps one, with its level 0.14 eV (3% of the gap) over the valence edge. HSE06's gap of amorphous InGaZnO₄ is 21% under measured ones, and DD-PBE0's and HISS's are 8 to 9% over.", "cell": {"atoms": "In72 O108", "side_Å": 13.45, "film's_density_g/cm³": 6.77}, "site": "cell 6, site 104, an O that was chosen for having the largest share of its cell's highest filled level in r²SCAN", "that_O_in_the_perfect_film": {"its_metals_(and_how_many_O_each_has)": "In at 2.06 Å (5 O), In at 2.10 Å (6 O), In at 2.12 Å (6 O)", "Bader_charge_e": -1.29, "electron's_potential_energy_over_the_mean_at_O_eV": 0.7, "atoms_within_3.5_Å_of_it_xyz": "O 0.00 0.00 0.00; In -1.84 0.40 -0.86; In 1.27 1.51 -0.71; In 0.68 -1.35 1.49; O 1.89 -2.11 0.00; O 1.53 0.32 -2.43; O -0.67 2.43 -1.44; O -0.49 -0.32 2.91; O -2.63 1.34 0.81; O 1.65 2.16 1.44; O -0.77 -2.91 0.77; O -1.01 -2.04 -2.23; In 0.34 -3.26 -1.09; O 2.41 -0.32 2.45"}, "cell's_gap_eV": {"r²SCAN": 0.92, "HSE06": 1.88, "DD-PBE0": 2.5, "HISS": 2.83, "HSE06, relaxed": 1.95}, "calculated_static_permittivity_in_the_correction": 15.9, "charges": [{"charge": "+2", "starting_structures": "59, of which 1 shared their charge with a band, or had no bond to hold it", "it_is": "a peroxide ion", "bonds": ["O–O at 1.533 Å"], "its_anions": [{"atom": "O", "its_metals_(and_how_many_O_each_has)": "In at 2.22 Å (6 O), In at 2.33 Å (6 O), In at 2.63 Å (6 O)", "Bader_charge_e": -0.68}, {"atom": "O", "its_metals_(and_how_many_O_each_has)": "In at 2.17 Å (6 O), In at 2.19 Å (5 O), In at 2.38 Å (6 O)", "Bader_charge_e": -0.75}], "from_the_chosen_site_Å": 1.34, "film's_change": {"furthest_move": "O by 1.19 Å", "move_over_0.5_Å": "7 O and 2 In", "bonds_broken": "2 In–O", "bonds_made": "4 In–O"}, "atoms_within_3.5_Å_xyz": "O -0.43 0.00 0.63; O 0.43 0.00 -0.63; In 0.87 1.80 0.50; In -0.70 -0.66 -2.39; In -2.59 0.83 0.34; In 2.46 -1.18 -0.27; O 1.38 -2.07 1.27; O -0.99 2.62 -0.28; O -1.54 -2.08 -1.15; O -2.35 0.64 -1.80; O 2.91 0.83 0.59; In 0.22 -1.38 2.77; O 1.32 -2.65 -1.25; In -0.21 -3.20 0.09", "its_own_atoms'_wavenumbers_cm⁻¹": [790, 483, 384, 340, 289, 178], "formation_energy_eV": {"r²SCAN": 1.81, "HSE06": 2.04, "DD-PBE0": 2.6, "HISS": 3.0, "HSE06, relaxed": 2.07}, "of_which_the_images'_correction_in_r²SCAN_eV": 0.3}, {"charge": "+1", "starting_structures": "11", "atoms_with_at_least_0.1_of_the_hole's_spin": [{"atom": "O", "its_metals_(and_how_many_O_each_has)": "In at 2.20 Å (6 O), In at 2.25 Å (6 O), In at 2.28 Å (6 O)", "Bader_charge_e": -0.85, "spin": 0.72}, {"atom": "O", "its_metals_(and_how_many_O_each_has)": "In at 2.04 Å (5 O), In at 2.08 Å (6 O), In at 2.16 Å (6 O)", "Bader_charge_e": -1.22, "spin": 0.13, "from_the_first_Å": 2.66}, {"atom": "O", "its_metals_(and_how_many_O_each_has)": "In at 2.07 Å (6 O), In at 2.07 Å (5 O), In at 2.10 Å (6 O)", "Bader_charge_e": -1.21, "spin": 0.11, "from_the_first_Å": 2.54}], "from_the_chosen_site_Å": 0.11, "film's_change": {"furthest_move": "O by 1.21 Å", "move_over_0.5_Å": "5 O and 2 In", "bonds_broken": "2 In–O", "bonds_made": "2 In–O"}, "atoms_within_3.5_Å_xyz": "O 0.00 0.00 0.00; In 1.42 1.53 -0.72; In -1.98 0.70 -0.81; In 0.78 -1.45 1.58; O -1.86 1.24 1.21; O 1.47 0.07 -2.21; O -0.46 2.45 -1.44; O 1.96 -2.14 0.07; O 1.74 2.10 1.43; O -0.31 -0.48 3.03; O -0.68 -2.95 0.79; O -0.88 -2.16 -2.27; O -1.69 0.48 -2.96; O -3.29 -0.98 -0.63", "formation_energy_eV": {"r²SCAN": 0.78, "HSE06": 1.02, "DD-PBE0": 1.3, "HISS": 1.42, "HSE06, relaxed": 1.04}, "of_which_the_images'_correction_in_r²SCAN_eV": 0.05, "the_hole_as_it_relaxed_in_HSE06_directly,_with_that_method's_lengths_and_spins": {"atoms_with_at_least_0.1_of_the_hole's_spin": [{"atom": "O", "its_metals_(and_how_many_O_each_has)": "In at 2.22 Å (6 O), In at 2.30 Å (6 O), In at 2.31 Å (6 O)", "spin": 0.83}], "from_the_chosen_site_Å": 0.11, "from_the_other_charges'_forms_Å": {"+2": 1.4}, "film's_change": {"furthest_move": "O by 1.21 Å", "move_over_0.5_Å": "3 O and 1 In", "bonds_broken": "2 In–O", "bonds_made": "2 In–O"}, "formation_energy_eV": {"HSE06, relaxed": 1.04}}}], "between_the_charges'_forms_in_r²SCAN_Å": {"+2 and +1": 1.3}, "levels_from_the_conduction_edge_eV": {"(+2/0)": {"r²SCAN": -0.9, "HSE06": -1.02, "DD-PBE0": -1.3, "HISS": -1.5, "HSE06, relaxed": -1.04}, "(+2/+1)": {"r²SCAN": -1.02, "HSE06": -1.02, "DD-PBE0": -1.29, "HISS": -1.59, "HSE06, relaxed": -1.04}, "(+1/0)": {"r²SCAN": -0.78, "HSE06": -1.02, "DD-PBE0": -1.3, "HISS": -1.42, "HSE06, relaxed": -1.04}}, "those_levels_over_the_valence_edge_eV": {"(+2/0)": {"r²SCAN": 0.02, "HSE06": 0.86, "DD-PBE0": 1.2, "HISS": 1.33, "HSE06, relaxed": 0.91}, "(+2/+1)": {"r²SCAN": -0.1, "HSE06": 0.86, "DD-PBE0": 1.21, "HISS": 1.24, "HSE06, relaxed": 0.91}, "(+1/0)": {"r²SCAN": 0.13, "HSE06": 0.86, "DD-PBE0": 1.2, "HISS": 1.41, "HSE06, relaxed": 0.91}}, "correlation_energy_U,_the_second_electron's_level_less_the_first's_eV": {"r²SCAN": 0.24, "HSE06": -0.01, "DD-PBE0": -0.01, "HISS": 0.17, "HSE06, relaxed": 0.0}, "notes": ["At charge +2, the film doesn't go back once the defect is undone, but in r²SCAN stays 0.30 eV over where it began.", "At charge +1, the film doesn't go back once the defect is undone, but in r²SCAN stays 0.30 eV over where it began.", "In r²SCAN the level (+2/+1) is under the valence edge, so that charge's holes would rather be in the band."], "note_on_the_runs": "A run of rough relaxations has up to four, with the time of all and the steps of the longest.", "run_times": ["rough r²SCAN relaxations of a search, in our DFT code, 35 runs (180 atoms): 126 to 2,614 s each on 4 vCPUs (AMD EPYC, Intel Xeon).", "relaxations with a learned potential, and not DFT (180 atoms): 8 s on one shared H100.", "r²SCAN relaxation and single point, in our DFT code, 4 runs (180 atoms): 204 to 360 s each on 8 vCPUs (AMD EPYC).", "single points in HSE06, DD-PBE0, HISS, with the search for lower states, in our DFT code, 2 runs (180 atoms): 63 to 135 s each on one H100.", "HSE06 relaxation and single point, in our DFT code, 3 runs (180 atoms): 25 to 56 s each on one H100.", "r²SCAN force constants by finite differences, in our DFT code, 2 runs (180 atoms): 251 to 486 s each on 8 vCPUs (AMD EPYC).", "r²SCAN relaxation and single point, in our DFT code (180 atoms): 14 s on one H200.", "rough r²SCAN relaxations of a search, in our DFT code (180 atoms): 38 s on 8 vCPUs (AMD EPYC).", "single points in HSE06, DD-PBE0, HISS, with the search for lower states, in our DFT code (180 atoms): 45 s on one H200.", "HSE06 relaxation and single point, in our DFT code (180 atoms): 21 s on one H200.", "single points in r²SCAN, HSE06, DD-PBE0, HISS, with the search for lower states, in our DFT code (180 atoms): 143 s on one H200.", "single points in HSE06, with the search for lower states, in our DFT code (180 atoms): 47 s on one H200."]}